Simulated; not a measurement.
{"property": "core-level binding energies and their shifts (XPS)", "surface": "Ru(0001), with a full layer of H in fcc hollows", "species": "SiH2(NEt2)2 (bis(diethylamino)silane), adsorbed whole. Its Si is bonded to 3 Ru of the surface; 2 of its H are each bonded to 1 Ru of the surface. Within the slab 3 Ru–H bonds formed.", "structure_from": "r²SCAN+rVV10 in our DFT code relaxed it, after a search with a learned potential. It's the lowest structure found in which the adsorbate stays whole, but the search also met a lower product of a reaction. In that functional it lies at -1.00 eV from the clean slab and the free adsorbate.", "series": ["Core levels after adsorption of the disubstituted silanes, SiH2X2, on Ru(0001), with a full layer of H in fcc hollows, changing the group X", "Core levels after adsorption of SiH2(NEt2)2 on Ru(0001), changing how the surface is ended"], "slab": "The slab was cut from the bulk crystal, with 4 atomic layers. The lowest 2 are held at the bulk's places. Its pattern was then repeated in a wider cell. Here its cell has 100 Ru, 47 H, Si, 8 C and 2 N in all, on 1.57 nm², which makes 0.63 of the added species per nm².", "definition": "A binding energy is the energy that takes one electron out of that atom's core shell, with the other electrons relaxed and the nuclei held, as in the main line of an X-ray photoelectron spectrum (XPS). It counts from the Fermi level. For a shift from a gas, the clean face's work function is added. A shift is this line less the other, so that a positive one is a higher binding energy. Its initial-state part is the change in the depth of the shell's Kohn–Sham level without a hole, and its final-state part is the rest, which is negative where the hole is better screened. Satellites, multiplets and vibrations are left out.", "method": "Plane-wave PAW DFT in VASP 6.6.1, in r²SCAN, RPBE and PBEsol, all on that one structure, with a cutoff of 450 eV, real-space projectors, Gaussian smearing of 0.15 eV, a shifted 3×3 mesh, and the Coulomb kernel cut off across the vacuum. The PAW files are Ru, H, Si_GW, C and N_GW. Each energy is the difference of two self-consistent total energies, with and without the hole (ΔSCF). The hole is spherical and has no spin, and the rest of the core is frozen. The runs have no spin. The electron goes to the Fermi level. Our own classical correction, for a charge and its mirror image with the calculated dipole, takes out the repulsion of the hole's periodic images. Charges are Bader's, from critic2, and count the hole's own. They're only a rough guide to a shift, since a hole makes its atom's basin swell, and the border between two atoms of one element moves easily. So a species' gain of Bader electrons overstates what the hole draws from the slab, most of all where its atom is bonded to the surface. A bond here is a distance within about 0.4 Å of the sum of two covalent radii.", "scale": "The calculation gives only differences, so each functional is made to match one measured line of each element, which no shift depends on: Si 2p3/2 at 107.1 eV in SiH4 gas (our estimate from the 107.3 eV that Ozaki et al., 2016 give for Si 2p, which we take for the doublet's centre); N 1s at 405.52 eV in NH3 gas (as given by Jana and Herbert, 2023); C 1s at 290.84 eV in CH4 gas (as given by Wang and Chong, 2025); Ru 3d5/2 at 280 eV from the Fermi level in ruthenium (as given by the X-Ray Data Booklet).", "known_errors": "Our lab check was on faces of metals, clean and with atoms or small molecules. r²SCAN missed 19 measured shifts of the substrate's own top atoms by 0.07 eV on average, or 20% of their mean size (RPBE by 0.06 eV and PBEsol by 0.06 eV), and by 0.1 at most, and had the right sign in 15 of the 15 of 0.2 eV or more. It missed 34 binding energies by 0.20 eV on average, or 0.05% (RPBE by 0.26 eV and PBEsol by 0.27 eV), and by 0.7 at most. In a change of those from one species or surface to another it missed by 0.29 eV, or 23% of the changes' mean size. That met our own marks. It had no case like this one, with such a species on this sort of substrate, so these values' errors may be larger. On the molecules by which we chose the PAW files, r²SCAN's shifts differed on average from those of all-electron PySCF, whose whole core relaxes, by 0.18 eV for Si (7%; 6 molecules; 0.11 eV in the final-state part alone), 0.04 eV for N (1%; 8 molecules; 0.02 eV in the final-state part alone), 0.05 eV for C (1%; 10 molecules; 0.03 eV in the final-state part alone) and 0.34 eV for Ru (5%; 3 molecules; 0.07 eV in the final-state part alone). In tests on Al, Cu or Ru, a line moved by 0.02 eV on average and 0.07 at most with the holes twice as far apart, at the same coverage (6 holes, in PBEsol); by 0.01 eV on average and 0.02 at most with a finer k-mesh (6 holes, in PBEsol); by 0.04 eV on average and 0.14 at most with a cutoff of 600 eV and exact projectors (6 holes, in r²SCAN). At the top of a tall species the holes' distance moved one by 0.11 eV. No thicker slab of a metal was tested. No shift of a surface species from a free molecule was checked against measurements, and such a one also has the error of the face's vacuum level. The lines are for this coverage, and include the field of the species in the other cells. In three PBEsol tests outside metals, a quarter of the coverage moved a line by 0.14 to 0.37 eV, or 14 to 27% of the species' change to the vacuum level. A line also depends on its structure: bonds 0.02 Å shorter moved one molecule's Hf 4f by 0.22 eV.", "substrate": {"about": "Its own lines are of a hole in a supercell of 96 atoms of the bulk crystal, at the slab's calculated lattice. The scales' crystals have lattices of their own, so even a pure metal's line can differ a little from the one that sets its scale.", "binding_energy_eV": {"Ru 3d5/2": {"r²SCAN": 279.99, "RPBE": 280.0, "PBEsol": 279.99}}, "clean_face's_work_function_eV": {"r²SCAN": 5.0, "RPBE": 4.84, "PBEsol": 5.03}, "work_function_with_the_species_in_r²SCAN_eV": 4.05}, "lines": [{"line": "Si 2p3/2", "atom": "Si1", "which_is": "Si in SiH2(NEt2)2, bonded to 2 H and 2 N, and to 3 Ru of the surface", "atoms_like_it_with_itself": 1, "bond_lengths_ang": {"H": [1.7, 1.7], "N": [1.72, 1.77], "surface Ru": [2.39, 2.44, 2.96]}, "height_over_the_clean_face's_outermost_heavy_atom_ang": 2.2, "binding_energy_eV": {"r²SCAN": 100.62, "RPBE": 100.61, "PBEsol": 100.61}, "shifts": [{"from": "free SiH2(NEt2)2's Si bonded to 2 H and 2 N", "eV": {"r²SCAN": -0.49, "RPBE": -0.57, "PBEsol": -0.43}, "initial-state_part_in_r²SCAN_eV": 2.16, "final-state_part_in_r²SCAN_eV": -2.65}], "in_r²SCAN": {"bader_charge_without_and_with_the_hole_e": [2.5, 1.69], "species'_gain_of_bader_electrons_with_the_hole": 1.01, "correction_for_the_hole's_images_already_included_eV": -0.01}}, {"line": "N 1s", "atom": "N2", "which_is": "N in SiH2(NEt2)2, bonded to 2 C and Si", "atoms_like_it_with_itself": 1, "bond_lengths_ang": {"C": [1.46, 1.47], "Si": [1.72]}, "height_over_the_clean_face's_outermost_heavy_atom_ang": 3.5, "binding_energy_eV": {"r²SCAN": 398.02, "RPBE": 398.05, "PBEsol": 398.19}, "shifts": [{"from": "free SiH2(NEt2)2's N bonded to 2 C and Si", "eV": {"r²SCAN": -0.5, "RPBE": -0.58, "PBEsol": -0.47}, "initial-state_part_in_r²SCAN_eV": 1.35, "final-state_part_in_r²SCAN_eV": -1.85}], "in_r²SCAN": {"bader_charge_without_and_with_the_hole_e": [-1.54, -1.33], "species'_gain_of_bader_electrons_with_the_hole": 0.55, "correction_for_the_hole's_images_already_included_eV": -0.08}}, {"line": "N 1s", "atom": "N3", "which_is": "N in SiH2(NEt2)2, bonded to 2 C and Si", "atoms_like_it_with_itself": 1, "bond_lengths_ang": {"C": [1.48, 1.48], "Si": [1.77]}, "height_over_the_clean_face's_outermost_heavy_atom_ang": 2.8, "binding_energy_eV": {"r²SCAN": 398.09, "RPBE": 398.14, "PBEsol": 398.3}, "shifts": [{"from": "free SiH2(NEt2)2's N bonded to 2 C and Si", "eV": {"r²SCAN": -0.45, "RPBE": -0.52, "PBEsol": -0.39}, "initial-state_part_in_r²SCAN_eV": 2.04, "final-state_part_in_r²SCAN_eV": -2.49}], "in_r²SCAN": {"bader_charge_without_and_with_the_hole_e": [-1.46, -1.31], "species'_gain_of_bader_electrons_with_the_hole": 0.59, "correction_for_the_hole's_images_already_included_eV": -0.04}}, {"line": "C 1s", "atom": "C4", "which_is": "C in SiH2(NEt2)2, bonded to 2 H, N and C", "atoms_like_it_with_itself": 4, "bond_lengths_ang": {"H": [1.09, 1.09], "N": [1.48], "C": [1.52]}, "height_over_the_clean_face's_outermost_heavy_atom_ang": 3.5, "binding_energy_eV": {"r²SCAN": 285.46, "RPBE": 285.47, "PBEsol": 285.48}, "shifts": [{"from": "free SiH2(NEt2)2's C bonded to 2 H, N and C", "eV": {"r²SCAN": -0.7, "RPBE": -0.77, "PBEsol": -0.67}, "initial-state_part_in_r²SCAN_eV": 1.18, "final-state_part_in_r²SCAN_eV": -1.88}], "in_r²SCAN": {"bader_charge_without_and_with_the_hole_e": [0.37, -0.75], "species'_gain_of_bader_electrons_with_the_hole": 0.47, "range_of_the_like_atoms'_initial-state_shifts_from_this_one_eV": [-0.21, 0.06], "correction_for_the_hole's_images_already_included_eV": -0.07}}, {"line": "C 1s", "atom": "C5", "which_is": "C in SiH2(NEt2)2, bonded to 3 H and C", "atoms_like_it_with_itself": 4, "bond_lengths_ang": {"H": [1.09, 1.09, 1.09], "C": [1.52]}, "height_over_the_clean_face's_outermost_heavy_atom_ang": 3.7, "binding_energy_eV": {"r²SCAN": 284.64, "RPBE": 284.69, "PBEsol": 284.65}, "shifts": [{"from": "free SiH2(NEt2)2's C bonded to 3 H and C", "eV": {"r²SCAN": -0.56, "RPBE": -0.63, "PBEsol": -0.55}, "initial-state_part_in_r²SCAN_eV": 1.07, "final-state_part_in_r²SCAN_eV": -1.63}], "in_r²SCAN": {"bader_charge_without_and_with_the_hole_e": [0.03, -1.1], "species'_gain_of_bader_electrons_with_the_hole": 0.4, "range_of_the_like_atoms'_initial-state_shifts_from_this_one_eV": [-0.1, 0.11], "correction_for_the_hole's_images_already_included_eV": -0.09}}, {"line": "Ru 3d5/2", "atom": "Ru6", "which_is": "surface Ru bonded to 4 H and 9 Ru, and to Si of the species", "atoms_like_it_with_itself": 2, "bond_lengths_ang": {"H": [1.67, 1.81, 1.87, 1.94], "Ru": "2.71 to 2.87", "species Si": [2.39]}, "height_over_the_clean_face's_outermost_heavy_atom_ang": 0.3, "binding_energy_eV": {"r²SCAN": 279.97, "RPBE": 279.97, "PBEsol": 279.92}, "shifts": [{"from": "the substrate's own line", "eV": {"r²SCAN": -0.02, "RPBE": -0.03, "PBEsol": -0.07}, "initial-state_part_in_r²SCAN_eV": -0.15, "final-state_part_in_r²SCAN_eV": 0.13}], "in_r²SCAN": {"bader_charge_without_and_with_the_hole_e": [0.04, -0.26], "correction_for_the_hole's_images_already_included_eV": 0.0}}, {"line": "Ru 3d5/2", "atom": "Ru7", "which_is": "surface Ru bonded to H and 12 Ru", "atoms_like_it_with_itself": 3, "bond_lengths_ang": {"H": [2.01], "Ru": "2.63 to 2.82"}, "height_over_the_clean_face's_outermost_heavy_atom_ang": -2.1, "binding_energy_eV": {"r²SCAN": 280.03, "RPBE": 280.04, "PBEsol": 280.03}, "shifts": [{"from": "the substrate's own line", "eV": {"r²SCAN": 0.04, "RPBE": 0.04, "PBEsol": 0.04}, "initial-state_part_in_r²SCAN_eV": 0.07, "final-state_part_in_r²SCAN_eV": -0.03}], "in_r²SCAN": {"bader_charge_without_and_with_the_hole_e": [0.04, -0.26], "correction_for_the_hole's_images_already_included_eV": 0.0}}, {"line": "Ru 3d5/2", "atom": "Ru8", "which_is": "surface Ru bonded to 3 H and 9 Ru, and to Si of the species", "atoms_like_it_with_itself": 1, "bond_lengths_ang": {"H": [1.86, 1.87, 1.92], "Ru": "2.68 to 2.74", "species Si": [2.96]}, "height_over_the_clean_face's_outermost_heavy_atom_ang": 0.1, "binding_energy_eV": {"r²SCAN": 279.76, "RPBE": 279.78, "PBEsol": 279.78}, "shifts": [{"from": "the substrate's own line", "eV": {"r²SCAN": -0.23, "RPBE": -0.22, "PBEsol": -0.22}, "initial-state_part_in_r²SCAN_eV": -0.12, "final-state_part_in_r²SCAN_eV": -0.11}], "in_r²SCAN": {"bader_charge_without_and_with_the_hole_e": [0.2, -0.1], "correction_for_the_hole's_images_already_included_eV": 0.0}}], "agreement_of_the_functionals": {"shifts_whose_sign_they_agree_on": 6, "shifts_whose_sign_they_disagree_on": 0, "other_shifts_within_0.1_eV_of_zero_in_one_or_more": 2, "their_mean_span": "0.08 eV, or 21% of the shifts' mean size"}, "clean_face's_top_atoms'_binding_energies_in_r²SCAN_eV": ["Ru bonded to 3 H and 9 Ru, 0.0 Å deep: 279.77", "Ru bonded to 12 Ru, 2.1 Å deep: 280.10"], "structure": {"about": "In Å, with z along the outward normal. The atoms with lines are numbered, and the rest of the species and the slab's nearest atoms follow.", "cell_ang": [[13.485, 0.0, 0.0], [-6.743, 11.678, 0.0], [0.0, 0.0, 23.0]], "atoms": ["Si1 0.00 0.00 0.00", "N2 -0.04 1.16 1.27", "N3 0.06 -1.66 0.59", "C4 -1.16 -2.17 1.24", "C5 1.35 -3.63 1.50", "Ru6 -1.36 0.26 -1.95", "Ru7 1.38 -1.29 -4.33", "Ru8 0.02 -2.09 -2.10", "H -1.66 0.17 -0.31", "H 1.66 0.19 -0.32", "C -1.54 2.31 2.90", "C -1.07 2.18 1.46", "C 1.16 1.32 2.09", "C 1.85 2.68 1.94", "H -1.94 1.37 3.28", "H -0.74 2.64 3.57", "H -2.33 3.06 2.96", "H -1.92 1.93 0.84", "H -0.72 3.16 1.10", "H 0.92 1.14 3.15", "H 1.88 0.55 1.81", "H 1.21 3.50 2.29", "H 2.10 2.87 0.90", "H 2.77 2.70 2.53", "C -1.28 -1.81 2.72", "C 1.30 -2.13 1.25", "H -1.20 -0.73 2.86", "H -0.51 -2.29 3.32", "H -2.26 -2.13 3.09", "H -1.21 -3.25 1.11", "H -2.02 -1.77 0.70", "H 2.14 -1.84 0.62", "H 1.42 -1.60 2.21", "H 0.65 -3.95 2.28", "H 1.14 -4.19 0.60", "H 2.36 -3.89 1.83", "Ru 1.41 0.26 -1.97", "H -2.85 -0.60 -1.21", "H 2.89 -0.59 -1.21", "H -1.35 1.93 -1.25", "H 1.46 -2.89 -1.24", "H -1.40 -2.91 -1.22", "H 0.03 -0.45 -3.10", "H 1.41 1.93 -1.22", "H 0.01 -5.17 -1.20", "H 2.74 4.18 -1.19", "H 2.73 -5.20 -1.20", "H 0.03 4.19 -1.18", "Ru 2.72 -2.06 -6.45", "Ru 2.76 -2.09 -2.24", "Ru 0.02 -2.06 -6.45", "Ru 1.37 0.27 -6.45", "Ru 0.03 -3.61 -4.31", "Ru 4.07 -1.28 -4.35", "Ru 2.73 -3.62 -4.34", "Ru -1.33 -4.41 -2.23", "Ru 2.73 1.05 -4.34", "Ru 1.38 -4.42 -2.24", "Ru -1.33 -1.29 -4.32", "Ru -4.06 0.28 -2.24"]}, "run_times": ["the ground state of a slab in VASP, in PBEsol and then RPBE and then r²SCAN (158 atoms): 4,876 s on 16 vCPUs (AMD EPYC).", "a core hole of a slab in VASP, in PBEsol and then RPBE and then r²SCAN, 8 runs (158 atoms): 4,199 to 7,563 s each on 16 vCPUs (AMD EPYC, Intel Xeon)."]}